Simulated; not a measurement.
{"formula": "BaAu2S2", "space_group": "I4_1/amd", "property": "Seebeck coefficient against doping and temperature", "of": {"carriers": "holes"}, "method": {"name": "Boltzmann equation at a constant relaxation time, on r²SCAN's bands with spin–orbit coupling and without rVV10", "program": "The DFT code and BoltzTraP2 26.3.1"}, "notes": ["BoltzTraP2 interpolated the bands from 132 k-points that symmetry leaves distinct, and misses further points near the edges by about 2 meV.", "Each mass is that of one parabolic band with as many holes and the same conductivity or Seebeck coefficient.", "The values without an axis are for grains of all orientations side by side.", "While one sign of carrier conducts, the coefficient depends on how the relaxation time changes with energy, and not on its length. The second set of values has scattering in proportion to the density of states, which in doped crystals missed measurements by more, nearly always falling short, and sometimes had the wrong sign.", "The highest power factor is sought among the dopings of 10¹⁷ to 10²¹ per cm³ that give the coefficient the carriers' own sign, and leave the Fermi level within 0.5 eV of the gap.", "Doping only moves the Fermi level in the static crystal's bands, which is crude at 10²¹ per cm³. Phonon drag and polarons are left out, and whether the crystal can be so doped or so heated isn't calculated.", "The remaining notes are on the crystal's structure and ground state.", "The gap in r²SCAN+rVV10 is typically 20 to 30% too narrow, by our tests."], "caution": "Some of these results are doubtful; see the notes after them.", "values": {"net_doping_per_cm3": [1e+18, 1e+19, 1e+20, 1e+21], "seebeck_coefficient_microvolt_per_K": {"300 K": [592, 395, 208, 53], "600 K": [675, 476, 280, 99], "900 K": [721, 523, 325, 139]}, "seebeck_coefficient_with_scattering_by_density_of_states_microvolt_per_K": {"300 K": [500, 307, 148, 39], "600 K": [621, 424, 234, 65], "900 K": [672, 474, 278, 92]}, "seebeck_coefficient_by_axis_microvolt_per_K": {"a": {"300 K": [596, 399, 212, 54], "600 K": [677, 479, 283, 99], "900 K": [722, 524, 326, 139]}, "c": {"300 K": [554, 356, 163, 33], "600 K": [633, 435, 240, 91], "900 K": [701, 504, 309, 152]}}, "conductivity_over_relaxation_time_1e18_per_ohm_m_s": {"300 K": [0.035, 0.35, 3.3, 27], "600 K": [0.03, 0.3, 2.9, 24], "900 K": [0.025, 0.25, 2.5, 21]}, "conductivity_over_relaxation_time_by_axis_1e18_per_ohm_m_s": {"a": {"300 K": [0.048, 0.47, 4.6, 39], "600 K": [0.042, 0.42, 4.1, 35], "900 K": [0.036, 0.36, 3.5, 30]}, "c": {"300 K": [0.009, 0.089, 0.78, 3.1], "600 K": [0.0054, 0.054, 0.5, 3.0], "900 K": [0.0039, 0.039, 0.38, 2.8]}}, "undoped_seebeck_coefficient_microvolt_per_K": {"900 K": -417}, "undoped_seebeck_coefficient_with_scattering_by_density_of_states_microvolt_per_K": {"900 K": -865}, "undoped_seebeck_coefficient_by_axis_microvolt_per_K": {"a": {"900 K": -92}, "c": {"900 K": -1011}}, "undoped_conductivity_over_relaxation_time_1e18_per_ohm_m_s": {"900 K": 0.00023}, "undoped_conductivity_over_relaxation_time_by_axis_1e18_per_ohm_m_s": {"a": {"900 K": 0.00022}, "c": {"900 K": 0.00024}}, "undoped_carriers_of_each_sign_per_cm3": {"900 K": 2700000000000000.0}, "fermi_level_below_the_valence_band_top_eV": {"300 K": [-0.1, -0.04, 0.03, 0.16], "600 K": [-0.27, -0.15, -0.03, 0.15], "900 K": [-0.47, -0.29, -0.11, 0.11]}, "conductivity_mass_in_electron_masses": {"300 K": [0.81, 0.81, 0.84, 1.0], "600 K": [0.95, 0.95, 0.97, 1.2], "900 K": [1.1, 1.1, 1.1, 1.3]}, "seebeck_mass_in_electron_masses": {"300 K": [2.2, 2.2, 2.2, 1.8], "600 K": [2.0, 2.0, 2.0, 1.8], "900 K": [1.9, 1.9, 1.9, 1.8]}, "highest_power_factor_over_relaxation_time_1e10_W_per_m_K2_s": {"300 K": 16, "600 K": 31, "900 K": 43}, "doping_at_that_power_factor_per_cm3": {"300 K": 2e+20, "600 K": 4e+20, "900 K": 6e+20}, "seebeck_coefficient_at_that_power_factor_microvolt_per_K": {"300 K": 151, "600 K": 170, "900 K": 174}, "gap_of_these_bands_eV": 1.74}, "structure": {"origin_choice": 2, "cell": {"a": 6.411, "c": 12.801}, "sites": [["Ba", "4a", 0, 0.75, 0.125], ["Au", "8d", 0, 0, 0.5], ["S", "8e", 0, 0.25, 0.1201]], "relaxed_in": "r²SCAN+rVV10", "starting_structure": "a measured one from the Crystallography Open Database"}, "ground_state": {"method": "r²SCAN+rVV10", "program": "dft", "energy_above_hull_meV_per_atom": 0, "magnetic_order": "none"}, "notes_on_the_results": {"notes": ["The bands have a gap of 1.74 eV, against a gap of 1.84 eV without spin–orbit coupling.", "Within 0.3 eV of their top, the valence bands have maxima at Γ (one valley), at Γ (one valley, 0.02 eV lower) and at the zone-boundary point k = (0, 0, 1) (one valley, shared by 2 bands, 0.02 eV lower). Here k is in the reciprocal axes of the conventional cell. Valleys with a barrier of under 15 meV between them count as one.", "The undoped values hang on the gap, and the coefficient above all on the assumption that electrons and holes have the same relaxation time. At 900 K they hold only for a perfect crystal, since a real one's defects can outnumber so few carriers. At 900 K the coefficient can be tens of μV/K off, since the sums count no state over 18 kT from the Fermi level. At 300 and 600 K the gap is too wide for the sums to give them."], "on_the_method": {"known_error": "In our only tests with gaps over 1 eV in r²SCAN, on three oxides and TiCoSb, whose gaps reach 2.2 eV, it fell short of all 14 measured coefficients, typically by a third."}}, "run_times": {"this_property": ["r²SCAN single point, 2 runs (10 atoms): 5 s (32 k-points) and 11 s (147 k-points) on 4 vCPUs (Intel Xeon 6975P-C).", "r²SCAN single point with band energies, 2 runs (10 atoms, 32 k-points): 7 s (bands at 6 k-points) and 10 s (bands at 40 k-points) on 4 vCPUs (Intel Xeon 6975P-C).", "r²SCAN+SOC single point with band energies, 3 runs (10 atoms, 32 k-points): from 10 s (bands at 20 k-points) to 22 s (bands at 72 k-points) on 16 vCPUs (AMD EPYC), summing to 51 s.", "BoltzTraP2, band interpolation and Boltzmann transport (10 atoms, 9 bands, 132 irreducible k-points): 4 s on 4 vCPUs (Intel Xeon).", "BoltzTraP2, band interpolation and search for valleys (10 atoms, 9 bands, 132 irreducible k-points): 2 s on 4 vCPUs (Intel Xeon).", "Together these used 16 vCPU-minutes."]}}